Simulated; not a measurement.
{"formula": "AuSb(PO4)2", "space_group": "C2/m", "property": "electronic permittivity and Born charges", "method": {"name": "HSE06 perturbation theory, with the ions held, on the structure from r²SCAN", "program": "dft", "known_error": "In our tests of HSE06 on 19 crystals without moments, the electronic permittivity was typically 2% from the measured one, and at worst 35% too low."}, "notes": ["The indices and the reflectance, at normal incidence, hold well below the gap and above the vibrations, and the polarisability is by Clausius and Mossotti's relation. A single permittivity is a mean over directions, and the single index and the reflectance follow from the mean electronic permittivity. The principal indices are listed lowest first, and the birefringence is their spread.", "Tensors have x along a and y in the plane of a and b, and a Born tensor is that of the atom at its site's listed position, with a row for each direction of the field. An element's sites are numbered in the structure's order.", "The values leave out spin–orbit coupling.", "The remaining notes are on the crystal's structure and ground state.", "In our tests on compounds of Rh, Ir, Pd, Pt or Au with oxygen or a halogen, the gap in r²SCAN was typically 30 to 50% narrower than HSE06's, which may itself be too wide.", "With spin–orbit coupling a gap in r²SCAN is usually too narrow, so it needn't be nearer the real one than the gap without."], "caution": "Some of these results are doubtful; see the notes after them.", "values": {"electronic_permittivity": 2.75, "refractive_index": 1.66, "principal_refractive_indices": [1.614, 1.632, 1.729], "birefringence": 0.115, "reflectance_below_the_gap": 0.061, "electronic_polarisability_Å3_per_formula_unit": 15.8, "electronic_permittivity_tensor": [[2.78, 0, 0.19], [0, 2.67, 0], [0.19, 0, 2.81]], "born_charges_e": [{"site": "Au", "mean": 0.93, "tensor": [[1.28, 0, 0.66], [0, 0.22, 0], [0.77, 0, 1.3]]}, {"site": "Sb", "mean": 5.01, "tensor": [[5.24, 0, 0.71], [0, 5.43, 0], [-0.57, 0, 4.36]]}, {"site": "P", "mean": 3.97, "tensor": [[4.0, 0, -0.09], [0, 4.1, 0], [0.64, 0, 3.82]]}, {"site": "O1", "mean": -1.79, "tensor": [[-2.6, 0, 0.99], [0, -1.11, 0], [0.76, 0, -1.65]]}, {"site": "O2", "mean": -1.47, "tensor": [[-1.44, 0, -0.9], [0, -0.78, 0], [-0.8, 0, -2.19]]}, {"site": "O3", "mean": -1.84, "tensor": [[-1.61, -0.94, -0.34], [-0.89, -2.52, -0.51], [-0.34, -0.65, -1.4]]}]}, "structure": {"cell": {"a": 8.319, "b": 5.212, "c": 8.458, "beta": 100.99}, "sites": [["Au", "2a", 0, 0, 0], ["Sb", "2c", 0, 0, 0.5], ["P", "4i", 0.3169, 0, 0.3076], ["O", "4i", 0.2174, 0, 0.4446], ["O", "4i", 0.2245, 0, 0.1393], ["O", "8j", 0.0688, 0.2614, 0.6654]], "relaxed_in": "r²SCAN", "starting_structure": "a calculated one from the Alexandria database"}, "ground_state": {"method": "r²SCAN", "program": "dft", "energy_above_hull_meV_per_atom": 30, "magnetic_order": "none"}, "notes_on_the_results": {"notes": ["The structure's stability wasn't tested in HSE06. In r²SCAN a vibration at Γ is imaginary, at 79i cm⁻¹."]}, "run_times": {"this_property": ["HSE06 single point (12 atoms, 30 k-points): 10 s on 16 vCPUs (AMD EPYC).", "HSE06 DFPT permittivity and Born charges with their ground state (12 atoms, 30 k-points, further k-points of its own for the field's response): 45 s on 16 vCPUs (AMD EPYC).", "Together these used 15 vCPU-minutes."]}}